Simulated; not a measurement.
{"formula": "La5FeRe3O16", "space_group": "P-1", "property": "refractive index and optical absorption", "method": {"name": "r²SCAN+U by independent particles, moved to HSE06's gap, without excitons, local fields, phonons or spin–orbit coupling", "program": "dft", "known_error": "We have no test on magnets, and in our tests on 54 other crystals with direct gaps over 1.2 eV, it missed the refractive index measured below the gap by 3% on average."}, "notes": ["Spin–orbit coupling, which is left out, may change the gap and this spectrum.", "The onsets share the error of HSE06's gap. In our tests on 44 magnetic insulators of 3d metals, HSE06 missed the measured gap, mostly an edge of absorption, by 0.7 eV on average, and was usually too wide.", "Coordinates of k are in the reciprocal axes of the conventional cell.", "The remaining notes are on the crystal's structure and ground state.", "The magnetic orders were compared without spin–orbit coupling, which is strong on Re, and can change which is lowest.", "r²SCAN+U can choose the wrong magnetic order, or give one to a crystal that really has none."], "caution": "Some of these results are doubtful; see the notes after them.", "structure": {"cell": {"a": 5.638, "b": 5.635, "c": 10.271, "alpha": 93.43, "beta": 93.66, "gamma": 90.18}, "sites": [["La", "1a", 0, 0, 0], ["La", "2i", 0.0247, 0.5136, 0.698], ["La", "2i", 0.4959, 0.9677, 0.2946], ["Fe", "1h", 0.5, 0.5, 0.5], ["Re", "1b", 0, 0, 0.5], ["Re", "2i", 0.4446, 0.4449, 0.1037], ["O", "2i", 0.0738, 0.0725, 0.684], ["O", "2i", 0.1948, 0.6976, 0.5029], ["O", "2i", 0.2227, 0.2264, 0.1738], ["O", "2i", 0.2342, 0.7035, 0.1339], ["O", "2i", 0.283, 0.1798, 0.4646], ["O", "2i", 0.302, 0.7714, 0.8664], ["O", "2i", 0.306, 0.3099, 0.9359], ["O", "2i", 0.4539, 0.4546, 0.7032]], "relaxed_in": "r²SCAN+U (U = 2.5 eV on Fe)", "starting_structure": "a measured one from the Crystallography Open Database"}, "values": {"refractive_index_at_long_wavelengths": 2.43, "electronic_permittivity": 5.92, "refractive_index_at_589_nm": 2.69, "refractive_index_at_589_nm_by_polarisation": {"at 44° from a": 2.21, "at 39° from b": 2.81, "at 27° from c": 3.02}, "birefringence_at_long_wavelengths": 0.217, "birefringence_at_589_nm": 0.805, "abbe_number": null, "onset_of_direct_absorption_at_1_per_μm_eV": 1.6, "onset_above_band_gap_eV": 0.14, "onset_of_direct_absorption_at_10_per_μm_eV": 2.04, "direct_absorption_at_589_nm_per_μm": 15, "efficiency_of_an_ideal_solar_cell_0.5_μm_thick_by_direct_absorption_percent": 27.3}, "ground_state": {"method": "r²SCAN+U", "program": "dft", "energy_above_hull_meV_per_atom": 16, "magnetic_order": "ferrimagnetic", "kind_of_order_is_decided_in_this_method": false}, "notes_on_the_results": {"notes": ["Every transition is moved up by 1.00 eV, which makes the least direct gap 1.50 eV, as in HSE06. The band gap in HSE06 is 1.45 eV, and without phonons nothing is absorbed between the two.", "The transition across r²SCAN+U's least direct gap, at a point near k = (0.4, 0.39, −0.5), is forbidden or nearly so: its Kane energy 2|p|²/m is under 0.01 eV. No transition at that point up to 3.0 eV higher has a mean Kane energy of 1 eV.", "Some polarisation reaches 1 per μm at 1.57 eV, and at 1.66 eV all of them do, a spread of 0.09 eV. The first polarisation lies at 39° from a and the last at 32° from b, 89° apart.", "Up to 9 eV, the mean ε₂, smoothed, has peaks of 2.7 at 2.1 eV, 2.5 at 3.0 eV and 6.2 at 5.3 eV.", "Light of 589 nm lies above the direct gap, so the index there is the real part of a complex one, which we haven't tested and which can change fast with the wavelength. The mean index doesn't rise from 656 nm to 486, where it is 2.77 and 2.44, so it has no Abbe number.", "Sunlight (AM1.5G) offers 30.7 mA/cm² above the band gap of 1.45 eV, of which a film 500 nm thick on a mirror, with no reflection at its front, absorbs 25.8 by direct transitions. With only the radiative loss of a perfect absorber with that gap, a film's efficiency would be 27.3%. That is as uncertain as the absorption near the edge.", "The shift exceeds the gap that it corrects, so the strength of the absorption near the edge is uncertain. Where that absorption is strong, the index is uncertain too, even at long wavelengths. In a magnet one shift for all transitions is crude, and those within an ion's own shell, which colour many such crystals, are missing. If p, d or f levels of Re form a band edge, spin–orbit coupling mixes them, which can brighten a weak or forbidden transition, though not one that parity forbids, and can shrink the spread between polarisations. r²SCAN+U misplaces the f levels of La, so the transitions from or to them are unreliable.", "HSE06 can hold up moments and open a false gap in a compound of a 4d or 5d metal that is really a metal, as many ruthenates and molybdates are.", "The remaining notes are on the crystal's structure and ground state.", "The magnetic order is undecided, since the lowest states are too close to rank with confidence.", "The crystal has moments on Re, which has no U, and in our tests on such compounds the gap in r²SCAN+U was typically a third of HSE06's."]}, "run_times": {"this_property": ["HSE06 single point with band energies (25 atoms, 24 k-points, bands at 7 k-points, spin-polarised): 3.1 min on 16 vCPUs (AMD EPYC).", "r²SCAN+U single point with independent-particle optics, 2 runs (25 atoms, 128 k-points, spin-polarised): 2.6 min (1 k-point for the optics, 112 empty bands) and 74 min (152 empty bands) on 16 vCPUs (AMD EPYC).", "Together these used 21 vCPU-hours."]}}